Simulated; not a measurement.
{"formula": "Y3Pd3Zn8", "space_group": "Immm", "property": "relaxed structure and formation energy", "method": {"name": "r²SCAN", "program": "dft", "known_error": "On alloys and other crystals with few anions or none in our tests, it missed measured formation enthalpies by 0.05 eV per atom and volumes by 1.5% on average. Its competing phases and elements may have used any of our builds. Put on one zero, their energies agreed within 0.13 meV per atom in nine of ten, but about one magnetic run in fifty ended in another state."}, "notes": ["A learned potential took the relaxation's first steps, and DFT finished it. No distortion of lower symmetry was looked for, except any that an order of spins or orbitals brings, so the crystal may be unstable against one.", "The hull is built from a list of measured and predicted phases of these elements, in the same method. Most of those were relaxed by a learned potential and then loosely by DFT, which in a few left the potential's cell as it was.", "In our tests the cohesive energies of 22 transition metals missed by 0.4 eV per atom on average, and a compound carries its elements' errors in proportion.", "The states at the Fermi level are averaged over about 0.1 eV.", "A label such as Y1 counts that element's sites, in the structure's order.", "The formation energy is relative to hcp Y (ferromagnetic in r²SCAN, unlike the real metal; the moments lower that metal by about 40 meV per Y atom), fcc Pd (ferromagnetic in r²SCAN, unlike the real metal; the moments lower that metal by about 10 meV per Pd atom) and hcp Zn.", "Our list of phases has no other structure of this formula, so none was compared."], "structure": {"cell": {"a": 4.189, "b": 9.094, "c": 12.888}, "sites": [["Y", "2a", 0, 0, 0], ["Y", "4i", 0, 0, 0.3246], ["Pd", "2d", 0.5, 0, 0.5], ["Pd", "4h", 0, 0.232, 0.5], ["Zn", "8l", 0, 0.2751, 0.1253], ["Zn", "8l", 0, 0.3608, 0.32]], "relaxed_in": "r²SCAN", "before_relaxation": {"source": "a calculated one from the Alexandria database", "space_group": "Immm", "cell": {"a": 4.183, "b": 9.282, "c": 13.054}, "sites": [["Y", "2a", 0, 0, 0], ["Y", "4i", 0, 0, 0.3266], ["Pd", "2d", 0.5, 0, 0.5], ["Pd", "4h", 0, 0.2324, 0.5], ["Zn", "8l", 0, 0.2756, 0.1256], ["Zn", "8l", 0, 0.3633, 0.32]]}}, "values": {"formation_energy_eV_per_atom": -0.556, "energy_above_hull_meV_per_atom": 30, "cohesive_energy_eV_per_atom": 3.16, "band_gap_eV": 0.0, "states_at_fermi_level_per_eV_per_atom": 0.43, "unenhanced_sommerfeld_coefficient_mJ_per_K2_per_mol_of_atoms": 1.02, "density_g_per_cm3": 7.5, "volume_Å3_per_atom": 17.53, "magnetic_order": "none", "dimensions_of_bonding": 3, "is_polar": false, "nearest_neighbours_Å": {"Zn–Zn": 2.53, "Pd–Zn": 2.6, "Y–Zn": 2.98}, "neighbours": {"Y1": "12 Zn (4 at 2.98 and 8 at 3.37 Å) and 4 Pd at 3.21 Å", "Y2": "10 Zn (4 at 3.00, 4 at 3.08 and 2 at 3.28 Å) and 4 Pd (2 at 3.08 and 2 at 3.09 Å)", "Pd1": "4 Zn at 2.61 Å, 4 Pd at 2.97 Å and 4 Y at 3.08 Å [cuboctahedron]", "Pd2": "6 Zn (2 at 2.60 and 4 at 2.65 Å), 2 Pd at 2.97 Å and 4 Y (2 at 3.09 and 2 at 3.21 Å)", "Zn1": "3 Zn (2 at 2.53 and 1 at 2.63 Å), 3 Pd (1 at 2.61 and 2 at 2.65 Å) and 3 Y (1 at 2.98 and 2 at 3.00 Å)", "Zn2": "4 Zn (3 at 2.53 and 1 at 2.63 Å), 1 Pd at 2.60 Å and 5 Y (2 at 3.08, 1 at 3.28 and 2 at 3.37 Å)"}, "lowest_mixture_of_other_formulas": [{"formula": "YPd2Zn3", "space_group": "P6/mmm", "share_of_atoms": 0.536, "formation_energy_eV_per_atom": -0.668, "structure_is_by_analogy": true}, {"formula": "YZn3", "space_group": "Pnma", "share_of_atoms": 0.357, "formation_energy_eV_per_atom": -0.407, "structure_is_from": "the Materials Project"}, {"formula": "YPdZn", "space_group": "Pnma", "share_of_atoms": 0.107, "formation_energy_eV_per_atom": -0.771, "structure_is_from": "the Materials Project"}], "energy_above_that_mixture_meV_per_atom": 30}, "notes_on_the_results": {"notes": ["No lower state came from starting with parallel or opposed spins."]}, "run_times": {"relaxation_and_ground_state": ["The learned potential PET-MAD, first guess at the structure, which DFT may not use (14 atoms): 11 s on 4 vCPUs (Intel Xeon).", "r²SCAN single point, 9 runs (14 atoms): from 15 s (135 k-points, light settings) to 41 s (135 k-points, spin-polarised, light settings) on 4 vCPUs (AMD EPYC), summing to 3.5 min.", "r²SCAN single point, 5 runs: from 13 s (14 atoms, 400 k-points) to 27 s (28 atoms, 90 k-points, spin-polarised, light settings) on 16 vCPUs (AMD EPYC), summing to 1.9 min.", "r²SCAN relaxation, 2 runs (14 atoms): 13 s (160 k-points, 6 steps) and 17 s (400 k-points, 5 steps) on 16 vCPUs (AMD EPYC).", "r²SCAN single point with band energies (14 atoms, 225 k-points, bands at 166 k-points): 21 s on 16 vCPUs (AMD EPYC).", "Together these used 59 vCPU-minutes."]}}